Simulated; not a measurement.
{"formula": "Ca3Zn8Sn3", "space_group": "Immm", "property": "electric field gradients and quadrupole couplings", "method": {"name": "r²SCAN", "program": "dft", "known_error": "In our tests on 74 crystals, 83 quadrupole couplings of various elements lay typically 10% from the measured ones, and within 25% four times in five, though small ones can be far off."}, "notes": ["The gradients are for atoms at rest. Vzz is the tensor's principal value of largest size. A coupling is the size of eQVzz/h, for the isotope's tabulated quadrupole moment Q (Stone, IAEA, INDC(NDS)-0833, 2021). A site's number counts its element's sites in the structure's order.", "Spin–orbit coupling is left out, which can move the gradients at and beside Sn. In our tests it moved some heavy elements' by next to nothing, and Bi's in Bi₂Se₃ by over half.", "The remaining notes are on the crystal's structure and ground state.", "r²SCAN puts grey tin, the reference for Sn, about 0.1 eV per atom too far below white tin, the metal (against the real difference in Mehl et al., arXiv:2010.07168). So a metal's formation energy can be about 0.1 eV too high for each Sn atom, as our fit to measured intermetallics also finds, with a wide scatter. That changes its energy above the hull only where elemental Sn is a competing phase."], "caution": "Some of these results are doubtful; see the notes after them.", "structure": {"cell": {"a": 4.305, "b": 10.303, "c": 12.984}, "sites": [["Ca", "2a", 0, 0, 0], ["Ca", "4i", 0, 0, 0.3109], ["Zn", "8l", 0, 0.2567, 0.1635], ["Zn", "8l", 0, 0.3796, 0.3326], ["Sn", "2d", 0.5, 0, 0.5], ["Sn", "4h", 0, 0.2271, 0.5]], "relaxed_in": "r²SCAN", "starting_structure": "a calculated one from the Alexandria database"}, "values": {"sites": {"Ca1": {"Vzz_1e21_V_per_m2": -1.08, "asymmetry": 0.17, "isotope": "43Ca", "quadrupole_coupling_size_MHz": 1.06, "highest_NQR_line_MHz": 0.227}, "Ca2": {"Vzz_1e21_V_per_m2": 0.92, "asymmetry": 0.64, "isotope": "43Ca", "quadrupole_coupling_size_MHz": 0.905, "highest_NQR_line_MHz": 0.185}, "Zn1": {"Vzz_1e21_V_per_m2": 3.6, "asymmetry": 0.77, "Vzz_axis": "at 64° to its shortest bond (to Zn)", "isotope": "67Zn", "quadrupole_coupling_size_MHz": 10.6, "highest_NQR_line_MHz": 2.92}, "Zn2": {"Vzz_1e21_V_per_m2": -0.61, "asymmetry": 0.37, "Vzz_axis": "towards a neighbouring Zn", "isotope": "67Zn", "quadrupole_coupling_size_MHz": 1.8, "highest_NQR_line_MHz": 0.525}, "Sn1": {"Vzz_1e21_V_per_m2": -18.3, "asymmetry": 0.77}, "Sn2": {"Vzz_1e21_V_per_m2": 8.92, "asymmetry": 0.0}}}, "ground_state": {"method": "r²SCAN", "program": "dft", "energy_above_hull_meV_per_atom": 110, "magnetic_order": "none"}, "notes_on_the_results": {"notes": ["At Zn2, a coarser mesh of k-points changes the gradient by 19%.", "At Ca1, Ca2, Sn1 and Sn2, a coarser mesh of k-points may change the gradient by up to a quarter, or by 0.04 × 10²¹ V/m² where it is small."]}, "run_times": {"this_property": ["r²SCAN single point with electric field gradients, 2 runs (14 atoms): 16 s (324 k-points) and 27 s (675 k-points) on 16 vCPUs (Intel Xeon)."]}}